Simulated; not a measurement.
{"formula": "Sc3V3Ru10B4", "space_group": "Amm2", "property": "Mössbauer parameters", "of": {"nucleus": "99Ru"}, "method": {"name": "r²SCAN", "program": "dft", "known_error": "In our tests its isomer shifts missed 11 measured ones by 0.06 mm/s on average, of a range of 1.9."}, "notes": ["The parameters are for atoms at rest. Velocities are for the γ ray of 89.4 keV. The coupling is eQVzz, for the excited level's tabulated quadrupole moment Q of +231 mb (Stone, IAEA, INDC(NDS)-0833, 2021). A site's number counts its element's sites in the structure's order.", "The isomer shift is against Ru metal, from the density at the nucleus by a straight line that is fitted to the measured shifts of 11 sites. Four of those are complex ions, which we calculated in salts of our own choice. We haven't compared this nucleus's calculated couplings with measured ones.", "Where the asymmetry is near 1, the signs and Vzz's axis say little."], "values": {"sites": {"Ru1": {"isomer_shift_mm_per_s": -0.1, "quadrupole_coupling_mm_per_s": 0.58, "Vzz_1e21_V_per_m2": 7.53, "asymmetry": 0.84, "Vzz_axis": "along b"}, "Ru2": {"isomer_shift_mm_per_s": -0.08, "quadrupole_coupling_mm_per_s": -0.59, "Vzz_1e21_V_per_m2": -7.62, "asymmetry": 0.05, "Vzz_axis": "along b"}, "Ru3": {"isomer_shift_mm_per_s": -0.07, "quadrupole_coupling_mm_per_s": -0.38, "Vzz_1e21_V_per_m2": -4.91, "asymmetry": 0.15, "Vzz_axis": "at 47° to its shortest bond (to B)"}, "Ru4": {"isomer_shift_mm_per_s": -0.09, "quadrupole_coupling_mm_per_s": -0.18, "Vzz_1e21_V_per_m2": -2.31, "asymmetry": 0.48, "Vzz_axis": "at 45° to its shortest bond (to B)"}, "Ru5": {"isomer_shift_mm_per_s": -0.09, "quadrupole_coupling_mm_per_s": -0.25, "Vzz_1e21_V_per_m2": -3.21, "asymmetry": 0.49, "Vzz_axis": "at 43° to its shortest bond (to B)"}, "Ru6": {"isomer_shift_mm_per_s": -0.09, "quadrupole_coupling_mm_per_s": 0.14, "Vzz_1e21_V_per_m2": 1.86, "asymmetry": 0.01, "Vzz_axis": "at 81° to its shortest bond (to B)"}}, "mean_isomer_shift_mm_per_s": -0.09}, "structure": {"cell": {"a": 2.984, "b": 13.07, "c": 13.089}, "sites": [["Sc", "2a", 0, 0, 0], ["Sc", "4d", 0, 0.1747, 0.3264], ["V", "2a", 0, 0, 0.6508], ["V", "4d", 0, 0.2473, 0.0751], ["Ru", "2b", 0.5, 0, 0.3293], ["Ru", "2b", 0.5, 0, 0.816], ["Ru", "4e", 0.5, 0.1043, 0.5144], ["Ru", "4e", 0.5, 0.1093, 0.1482], ["Ru", "4e", 0.5, 0.1736, 0.713], ["Ru", "4e", 0.5, 0.1784, 0.9339], ["B", "2a", 0, 0, 0.2047], ["B", "2a", 0, 0, 0.4512], ["B", "4d", 0, 0.1243, 0.8251]], "relaxed_in": "r²SCAN", "starting_structure": "a guess, made by putting other elements into another crystal's structure, and relaxing or resizing it with learned potentials"}, "ground_state": {"method": "r²SCAN", "program": "dft", "energy_above_hull_meV_per_atom": 0, "magnetic_order": "none"}, "notes_on_the_results": {"notes": ["At Ru6, a coarser mesh of k-points changes the quadrupole coupling by 0.01 mm/s.", "By Löwdin's projections, Ru1's d orbitals hold 7.33 electrons, and dxy + dx²−y² − (dxz + dyz)/2 − dz² is −0.35, with z along the axis of Vzz; Ru2's d orbitals hold 7.26 electrons, and dxy + dx²−y² − (dxz + dyz)/2 − dz² is +0.12, with z along the axis of Vzz; Ru3's d orbitals hold 7.29 electrons, and dxy + dx²−y² − (dxz + dyz)/2 − dz² is +0.05, with z along the axis of Vzz. These counts move charge from anions to cations, so they compare only between sites with like neighbours, and to about 0.03 electron. A positive imbalance makes Vzz more positive, but uneven p orbitals, which aren't counted, often outweigh it."]}, "run_times": {"this_property": ["r²SCAN single point with electric field gradients, 2 runs (20 atoms): 29 s (360 k-points) and 79 s (700 k-points) on 16 vCPUs (AMD EPYC).", "r²SCAN single point (20 atoms, 360 k-points): 40 s on 16 vCPUs (AMD EPYC).", "Together these used 39 vCPU-minutes."]}}